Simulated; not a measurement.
{"formula": "CsCaAsI6", "space_group": "P312", "property": "electric field gradients and quadrupole couplings", "method": {"name": "r²SCAN+rVV10", "program": "dft", "known_error": "In our tests on 74 crystals, 83 quadrupole couplings of various elements lay typically 10% from the measured ones, and within 25% four times in five, though small ones can be far off."}, "notes": ["The gradients are for atoms at rest. Vzz is the tensor's principal value of largest size. A coupling is the size of eQVzz/h, for the isotope's tabulated quadrupole moment Q (Stone, IAEA, INDC(NDS)-0833, 2021).", "Spin–orbit coupling is left out, which can move the gradients at and beside I. In our tests it moved some heavy elements' by next to nothing, and Bi's in Bi₂Se₃ by over half.", "The remaining notes are on the crystal's structure and ground state.", "The gap of a halide in r²SCAN+rVV10 is typically 25 to 35% too narrow, by our tests.", "With spin–orbit coupling a gap in r²SCAN+rVV10 is usually too narrow, so it needn't be nearer the real one than the gap without."], "structure": {"cell": {"a": 7.696, "c": 8.429}, "sites": [["Cs", "1a", 0, 0, 0], ["Ca", "1d", "1/3", "2/3", 0.5], ["As", "1f", "2/3", "1/3", 0.5], ["I", "6l", 0.375, 0.0223, 0.7018]], "relaxed_in": "r²SCAN+rVV10", "starting_structure": "a calculated one from the Alexandria database"}, "values": {"sites": {"Cs": {"Vzz_1e21_V_per_m2": -4.12, "asymmetry": 0.0, "isotope": "133Cs", "quadrupole_coupling_size_MHz": 0.342, "highest_NQR_line_MHz": 0.073}, "Ca": {"Vzz_1e21_V_per_m2": 0.45, "asymmetry": 0.0, "isotope": "43Ca", "quadrupole_coupling_size_MHz": 0.439, "highest_NQR_line_MHz": 0.094}, "As": {"Vzz_1e21_V_per_m2": 0.057, "asymmetry": 0.0, "isotope": "75As", "quadrupole_coupling_size_MHz": 0.431, "highest_NQR_line_MHz": 0.216}, "I": {"Vzz_1e21_V_per_m2": 45.2, "asymmetry": 0.35, "Vzz_axis": "towards a neighbouring As", "isotope": "127I", "quadrupole_coupling_size_MHz": 751, "highest_NQR_line_MHz": 220}}}, "ground_state": {"method": "r²SCAN+rVV10", "program": "dft", "energy_above_hull_meV_per_atom": 86, "magnetic_order": "none"}, "notes_on_the_results": {"notes": ["By Löwdin's projections, I's p orbital along the axis of Vzz holds 1.54 electrons, and the two across it 1.87 each on average. These counts move charge from anions to cations, so they compare only between sites with like neighbours, and to about 0.03 electron. In our tests such counts followed large changes of a gradient, but not always those of about 10%."]}, "run_times": {"this_property": ["r²SCAN+rVV10 single point with electric field gradients (9 atoms, 5×5×5 k-mesh): 18 s on 4 vCPUs (AMD EPYC).", "r²SCAN+rVV10 single point (9 atoms, 5×5×5 k-mesh): 23 s on 4 vCPUs (AMD EPYC).", "Together these used 2.7 vCPU-minutes."]}}